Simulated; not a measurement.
{"formula": "K2PtRh2Se6", "space_group": "C2/m", "property": "electric field gradients and quadrupole couplings", "method": {"name": "r²SCAN+rVV10", "program": "dft", "known_error": "In our tests on 74 crystals, 83 quadrupole couplings of various elements lay typically 10% from the measured ones, and within 25% four times in five, though small ones can be far off."}, "notes": ["The gradients are for atoms at rest. Vzz is the tensor's principal value of largest size. A coupling is the size of eQVzz/h, for the isotope's tabulated quadrupole moment Q (Stone, IAEA, INDC(NDS)-0833, 2021). A site's number counts its element's sites in the structure's order.", "Spin–orbit coupling is left out, which can move the gradients at and beside Pt. In our tests it moved some heavy elements' by next to nothing, and Bi's in Bi₂Se₃ by over half.", "The remaining notes are on the crystal's structure and ground state.", "The gap in r²SCAN+rVV10 is typically 20 to 30% too narrow, by our tests."], "caution": "Some of these results are doubtful; see the notes after them.", "values": {"sites": {"K": {"Vzz_1e21_V_per_m2": -1.8, "asymmetry": 0.01, "Vzz_axis": "at 43° to its shortest bond (to Se)", "isotope": "39K", "quadrupole_coupling_size_MHz": 2.62, "highest_NQR_line_MHz": 1.31}, "Pt": {"Vzz_1e21_V_per_m2": null}, "Rh": {"Vzz_1e21_V_per_m2": 3.0, "asymmetry": 0.01}, "Se1": {"Vzz_1e21_V_per_m2": 14.2, "asymmetry": 0.67}, "Se2": {"Vzz_1e21_V_per_m2": 12.0, "asymmetry": 0.81}}}, "structure": {"cell": {"a": 6.504, "b": 11.274, "c": 7.647, "beta": 106.44}, "sites": [["K", "4g", 0, 0.1668, 0], ["Pt", "2c", 0, 0, 0.5], ["Rh", "4h", 0, 0.3323, 0.5], ["Se", "4i", 0.2797, 0, 0.3266], ["Se", "8j", 0.2258, 0.1663, 0.6718]], "relaxed_in": "r²SCAN+rVV10", "starting_structure": "a calculated one from the Alexandria database"}, "ground_state": {"method": "r²SCAN+rVV10", "program": "dft", "energy_above_hull_meV_per_atom": 9, "magnetic_order": "none"}, "notes_on_the_results": {"notes": ["In 10²¹ V/m², Vzz comes out as +8.68 (asymmetry 0.06) at Pt. That isn't given as a value, since it's what is left of large parts that cancel, on which our codes have disagreed.", "Where the asymmetry is near 1, Vzz's sign and axis say little."]}, "run_times": {"this_property": ["r²SCAN+rVV10 single point with electric field gradients (11 atoms, 180 k-points): 18 s on 16 vCPUs (Intel Xeon)."]}}